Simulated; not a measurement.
{"formula": "Y", "space_group": "R-3m", "property": "magnetic moments under pressure", "method": {"name": "r²SCAN, from cells of slightly less and more volume with the shape and atoms relaxed, at 0 K", "program": "dft", "known_error": "In our tests of r²SCAN on three strongly magnetic metals, the net moment's fall with pressure was within 12% of the measured one in two of them, but three times too small in YFe₂, and in 29 crystals whose d ln m/d ln V was 1 or more, another meta-GGA found no magnetic order in half, and typically differed by a factor of two in the rest."}, "notes": ["The remaining notes are on the crystal's structure and ground state.", "r²SCAN can give a metal moments that are too large, or that the real one lacks, and can choose the wrong order."], "structure": {"cell": {"a": 3.636, "c": 26.3}, "sites": [["Y", "3a", 0, 0, 0], ["Y", "6c", 0, 0, 0.2225]], "relaxed_in": "r²SCAN", "starting_structure": "a calculated one from the Alexandria database"}, "values": {"log_moment_slope_with_log_volume": 0.42, "hydrostatic_bulk_modulus_GPa": 40.9}, "measured": ["Measured on Y (hexagonal, P63/mmc): bulk modulus 41.2 GPa.", "Measured on Y (P63/mmc): bulk modulus 41 GPa (298 K).", "Measured on Y (P63/mmc): bulk modulus 41.2 GPa (CRC Handbook value)."], "ground_state": {"method": "r²SCAN", "program": "dft", "energy_above_hull_meV_per_atom": 4, "magnetic_order": "antiferromagnetic"}, "notes_on_the_results": {"notes": ["With 2% less and more volume (steps of 0.02 in ln V), and the shape and atoms relaxed, in the same magnetic order, the pressure changes by +0.84 and −0.79 GPa, which is a bulk modulus of 40.9 GPa. Each 1% of volume changes a by 0.32% and c by 0.37%.", "The integral of the spin density's size, which is 0.63 μB per atom, changes by −0.90% when squeezed and by +0.79% when stretched, so d ln m/d ln V is 0.42.", "The remaining notes are on the crystal's structure and ground state.", "r²SCAN puts another form of this element lower, and its energy above the hull is measured from that."]}, "run_times": {"this_property": ["r²SCAN relaxation in a fixed cell, 5 runs (3 atoms, 2,700 k-points, spin-polarised): from 31 s (1 step) to 48 s (3 steps) on 16 vCPUs (Intel Xeon), summing to 3.3 min."]}}